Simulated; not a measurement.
{"formula": "Hf6Sn2As", "space_group": "P-62m", "property": "Mössbauer parameters", "of": {"nucleus": "119Sn"}, "method": {"name": "r²SCAN", "program": "dft", "known_error": "In our tests its isomer shifts missed 27 measured ones by 0.12 mm/s on average, and its splittings were typically a quarter off, and too large for tin(II)."}, "notes": ["The parameters are for atoms at rest. Velocities are for the γ ray of 23.87 keV. The splitting has the sign of eQVzz, for the excited level's tabulated quadrupole moment Q of −132 mb (Stone, IAEA, INDC(NDS)-0833, 2021).", "The isomer shift is against CaSnO₃ or SnO₂, from the density at the nucleus by a straight line that is fitted to the measured shifts of 27 sites. How well it ranks similar crystals hasn't been tested.", "Spin–orbit coupling is left out, which can move the gradients at and beside Hf and Sn. In our tests it moved some heavy elements' by next to nothing, and Bi's in Bi₂Se₃ by over half."], "values": {"sites": {"Sn": {"isomer_shift_mm_per_s": 1.6, "quadrupole_splitting_mm_per_s": -0.67, "Vzz_1e21_V_per_m2": 8.1, "asymmetry": 0, "Vzz_axis": "along c"}}}, "structure": {"cell": {"a": 7.559, "c": 3.813}, "sites": [["Hf", "3f", 0.2489, 0, 0], ["Hf", "3g", 0.6059, 0, 0.5], ["Sn", "2c", "1/3", "2/3", 0], ["As", "1b", 0, 0, 0.5]], "relaxed_in": "r²SCAN", "starting_structure": "a calculated one from the Alexandria database"}, "ground_state": {"method": "r²SCAN", "program": "dft", "energy_above_hull_meV_per_atom": 0, "magnetic_order": "none"}, "notes_on_the_results": {"notes": ["By Löwdin's projections, Sn's valence shell holds 1.26 s and 3.15 p electrons, of which the p orbital along the axis of Vzz holds 0.99 electrons, and the two across it 1.08 each on average. These counts move charge from anions to cations, so they compare only between sites with like neighbours, and to about 0.03 electron. In our tests an imbalance of under 0.2 electron followed the gradient poorly. In a few test crystals an s electron was worth about +3.6 mm/s of shift, and a p electron −0.4."]}, "run_times": {"this_property": ["r²SCAN single point with electric field gradients (9 atoms, 2,541 k-points): 23 s on 16 vCPUs (AMD EPYC).", "r²SCAN single point with electric field gradients (9 atoms, 1,377 k-points): 90 s on 4 vCPUs (AMD EPYC).", "r²SCAN single point (9 atoms, 637 k-points): 55 s on 4 vCPUs (AMD EPYC).", "Together these used 16 vCPU-minutes."]}}